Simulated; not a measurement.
{"formula": "WAs2", "space_group": "C2/m", "property": "surface energy and work function", "of": {"face": "(0 0 1)", "termination": "As, with W at 1.79 Å beneath it as cut"}, "method": {"name": "r²SCAN on a slab", "program": "dft", "known_error": "In our r²SCAN tests, work functions were 0.2 eV too low on average and up to 0.7 (37 faces of 16 crystals), and five elements' mean surface energies within 21% of measurement; compounds' are untested."}, "notes": ["The surface stress is rough: in our test on one face of a metal, it went from 0.8 to 1.9 N/m with the mesh and the thickness.", "The cut breaks 19.7 As–As (2.43 to 2.75 Å) and 13.2 W–As (2.58 Å) bonds per nm², for the two new faces together.", "The slab is bare and stoichiometric. A learned potential (PET-OMat) chose its cut and starting positions, from which r²SCAN relaxed it. A reconstruction may have been missed, and no other thickness was tried.", "The values leave out spin–orbit coupling."], "caution": "The crystal's structure or ground state is in some doubt; see the notes after the results.", "structure": {"cell": {"a": 9.071, "b": 3.35, "c": 7.711, "beta": 119.38}, "sites": [["W", "4i", 0.1528, 0, 0.2014], ["As", "4i", 0.1454, 0, 0.5321], ["As", "4i", 0.4037, 0, 0.1072]], "relaxed_in": "r²SCAN", "starting_structure": "a calculated one from the Materials Project", "slab": {"atoms": 12, "thickness_A": 13.4, "surface_cell": {"a": 3.35, "b": 4.84, "gamma": 110.3}}}, "values": {"surface_energy_J_per_m2": 1.18, "work_function_eV": 5.28, "tensile_surface_stress_averaged_over_directions_N_per_m": 2.0, "outer_atoms_move_out_from_slab_middle_A": {"As": -0.24}}, "ground_state": {"method": "r²SCAN", "program": "dft", "energy_above_hull_meV_per_atom": 17, "magnetic_order": "none"}, "notes_on_the_results": {"notes": ["The remaining notes are on the crystal's structure and ground state.", "Learned potentials relaxed some other structures of this formula and put them higher, and DFT didn't calculate them, so one may still be lower."]}, "run_times": {"this_property": ["The learned potential PET-OMat, first guess at the structure, which DFT may not use (6 atoms): 11 s on 4 vCPUs (Intel Xeon).", "The learned potential PET-OMat, screening and relaxations of candidate slabs, 3 runs (at most 112 atoms): from 25 s (1 face) to 2.2 min (13 faces) on 16 vCPUs (AMD EPYC), summing to 3.0 min.", "r²SCAN relaxation in a fixed cell, 3 runs (cell with vacuum, 6 steps): from 21 s (12 atoms, 121 k-points) to 45 s (18 atoms, 66 k-points) on 16 vCPUs (AMD EPYC), summing to 1.7 min.", "r²SCAN single point, 6 runs: from 18 s (12 atoms, 289 k-points, cell with vacuum) to 36 s (18 atoms, 136 k-points, cell with vacuum) on 16 vCPUs (AMD EPYC), summing to 2.8 min.", "Together these used 2.0 vCPU-hours.", "These runs were for 3 cuts of its faces together."]}}